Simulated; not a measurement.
{"formula": "Sr2Ag3ZnSn4", "space_group": "P-4m2", "property": "electric field gradients and quadrupole couplings", "method": {"name": "r²SCAN", "program": "dft", "known_error": "In our tests on 74 crystals, 83 quadrupole couplings of various elements lay typically 10% from the measured ones, and within 25% four times in five, though small ones can be far off."}, "notes": ["The gradients are for atoms at rest. Vzz is the tensor's principal value of largest size. A coupling is the size of eQVzz/h, for the isotope's tabulated quadrupole moment Q (Stone, IAEA, INDC(NDS)-0833, 2021). A site's number counts its element's sites in the structure's order.", "Spin–orbit coupling is left out, which can move the gradients at and beside Sn. In our tests it moved some heavy elements' by next to nothing, and Bi's in Bi₂Se₃ by over half."], "caution": "Some of these results are doubtful; see the notes after them.", "values": {"sites": {"Sr": {"Vzz_1e21_V_per_m2": 2.53, "asymmetry": 0.29, "isotope": "87Sr", "quadrupole_coupling_size_MHz": 18.7, "highest_NQR_line_MHz": 3.09}, "Ag1": {"Vzz_1e21_V_per_m2": -2.61, "asymmetry": 0.0}, "Ag2": {"Vzz_1e21_V_per_m2": -4.73, "asymmetry": 0.06}, "Zn": {"Vzz_1e21_V_per_m2": -1.75, "asymmetry": 0.0, "Vzz_axis": "along c", "isotope": "67Zn", "quadrupole_coupling_size_MHz": 5.16, "highest_NQR_line_MHz": 1.55}, "Sn1": {"Vzz_1e21_V_per_m2": -15.4, "asymmetry": 0.0}, "Sn2": {"Vzz_1e21_V_per_m2": -14.2, "asymmetry": 0.0}, "Sn3": {"Vzz_1e21_V_per_m2": -2.01, "asymmetry": 0.22}}}, "structure": {"cell": {"a": 4.592, "c": 11.932}, "sites": [["Sr", "2g", 0, 0.5, 0.2421], ["Ag", "1a", 0, 0, 0], ["Ag", "2g", 0, 0.5, 0.6428], ["Zn", "1b", 0.5, 0.5, 0], ["Sn", "1c", 0.5, 0.5, 0.5], ["Sn", "1d", 0, 0, 0.5], ["Sn", "2g", 0, 0.5, 0.8698]], "relaxed_in": "r²SCAN", "starting_structure": "a calculated one from the Alexandria database"}, "ground_state": {"method": "r²SCAN", "program": "dft", "energy_above_hull_meV_per_atom": 8, "magnetic_order": "none"}, "notes_on_the_results": {"notes": ["At Sr, Ag1, Ag2, Sn1, Sn2 and Sn3, a coarser mesh of k-points may change the gradient by up to a quarter, or by 0.04 × 10²¹ V/m² where it is small."]}, "run_times": {"this_property": ["r²SCAN single point with electric field gradients, 2 runs (10 atoms): 19 s (768 k-points) and 32 s (1,568 k-points) on 16 vCPUs (AMD EPYC)."]}}